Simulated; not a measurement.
{"formula": "Na7Co2O6", "space_group": "C2/c", "property": "relaxed structure and ground state", "method": {"name": "PBE+D3", "program": "dft", "in_general": "The crystal is relaxed with density functional theory in a plane-wave PAW code, using PBE+D3, with spin. That is PBE, a GGA functional, with the D3(BJ) correction for dispersion forces. DFT starts from a learned potential's guess (PET-MAD or PET-OMat) where that lies near the starting structure, and from the starting structure too where the guess goes far. A few collinear magnetic orders are tried wherever a moment survives, and the relaxation keeps the starting symmetry unless such an order lowers it. All this is at 0 K, for perfectly ordered crystals, without zero-point energy, spin–orbit coupling or a Hubbard U.", "caveats": ["The ground state's runs didn't search the filling of the open d or f shell, so a state of lower energy, perhaps with a gap, may have been missed."]}, "values": {"volume_Å3_per_atom": 13.98, "density_g_per_cm3": 2.97, "formation_energy_eV_per_atom": -1.311, "band_gap_eV": 0.0, "magnetic_order": "antiferromagnetic", "net_spin_moment_μB_per_formula_unit": 0.0, "largest_atomic_spin_moment_μB": 2.34}, "structure": {"cell": {"a": 14.584, "b": 5.7, "c": 10.488, "beta": 105.78}, "sites": [["Na", "4e", 0, 0.0751, 0.25], ["Na", "8f", 0.0581, 0.3613, 0.6469], ["Na", "8f", 0.1677, 0.4086, 0.4049], ["Na", "8f", 0.2261, 0.0359, 0.8084], ["Co", "8f", 0.1248, 0.1124, 0.038], ["O", "8f", 0.0961, 0.2296, 0.8738], ["O", "8f", 0.1194, 0.2715, 0.1873], ["O", "8f", 0.1756, 0.1772, 0.5845]], "relaxed_in": "PBE+D3", "starting_structure": "a measured one from the Crystallography Open Database", "before_relaxation": {"space_group": "C2/c", "cell": {"a": 14.603, "b": 5.813, "c": 10.586, "beta": 104.97}, "sites": [["Na", "4e", 0, 0.0718, 0.25], ["Na", "8f", 0.0603, 0.3633, 0.6507], ["Na", "8f", 0.167, 0.4054, 0.4053], ["Na", "8f", 0.2239, 0.0334, 0.806], ["Co", "8f", 0.1238, 0.1159, 0.039], ["O", "8f", 0.0958, 0.2322, 0.8764], ["O", "8f", 0.1205, 0.2742, 0.1872], ["O", "8f", 0.1733, 0.1696, 0.5803]]}}, "measured": ["Measured at an unlisted temperature: a = 14.603 Å, b = 5.813 Å, c = 10.586 Å and β = 104.97° (Sofin et al., Solid State Sciences 6, 1163, 2004; COD 1534980). The relaxed volume is 3.4% smaller. In the measured cell, the relaxed fractional coordinates put every atom within 0.07 Å of its measured place."], "notes_on_the_results": {"notes": ["Relaxed Na₇Co₂O₆: space group C2/c, 30 atoms in the primitive cell, 13.98 Å³ per atom, 2.97 g/cm³", "Neighbours: Na1 has 4 O (2 at 2.31 and 2 at 2.38 Å) [NaO₄, with angles of 86, 98, 122 and 125°]. Na2 and Na3 have 4 O at 2.25 to 2.41 Å [NaO₄, with angles of 87 to 130°]. Na4 has 5 O at 2.40 to 2.57 Å [distorted NaO₅ square pyramid]. Co has 3 O (1 at 1.79, 1 at 1.82 and 1 at 1.83 Å) [CoO₃ trigonal plane]. O1, O2 and O3 have 1 Co at 1.79 to 1.83 Å and 5 Na at 2.25 to 2.57 Å. The shortest Na–Na distance is 2.93 Å, Na–Co 2.94 Å and Co–Co 3.73 Å.", "Formation energy: −1.311 eV per atom, from bcc Na (space group Im-3m), ferromagnetic hcp Co (space group P6_3/mmc) and O₂ molecules.", "Magnetism: antiferromagnetic, with no net moment. Spins are opposed in all of the Co–Co pairs at 3.73 Å and in all at 4.25 Å. The spins form alternating (010) layers, 1.3 to 1.6 Å apart. The moments within atomic spheres, whose radii are about 0.4 of each atom's shortest bond and so grow with it, are Co ±2.34, O1 ±0.26, O2 ±0.25, O3 ±0.26 μB.", "This is the lowest state found from 12 collinear starts. On the structure relaxed from parallel spins, rougher runs with fewer k-points give the states these energies in meV per Co, by the share of Co–Co pairs that are opposed: this order (all at 3.73 Å, all at 4.25 Å and all at 5.40 Å), −9.0; all at 3.73 Å, none at 4.25 Å and none at 5.40 Å, −5.7; none at 3.73 Å, all at 4.25 Å and all at 5.40 Å, −3.7; all at 3.73 Å, half at 4.25 Å and all at 5.40 Å, −2.5; parallel, 0. With the full k-points, and relaxed only where that promised a gain, this state lies 9.0 meV per Co below parallel spins. Relaxing this order promised next to no gain, so its structure is the one to which the parallel start relaxed. The list leaves out further states, from −0.5 up.", "Band gap (PBE+D3): none, or under 0.05 eV. Its Fermi level lies less than 0.1 eV above a gap of about 0.6 eV, with 2 electrons between them for every 30 atoms. The density of states at the Fermi level, averaged over about 0.1 eV, is 0.64 per eV per atom."]}, "run_times": {"this_calculation": ["The learned potential PET-OMat, first guess at the structure, which DFT may not use (30 atoms): 11 s on 4 vCPUs (AMD EPYC).", "PBE+D3 single point (30 atoms, 24 k-points, spin-polarised): 23 s on 4 vCPUs (AMD EPYC).", "PBE+D3 single point, 14 runs: from 8 s (30 atoms, 100 k-points, light settings) to 91 s (60 atoms, 50 k-points, spin-polarised, light settings) on 16 vCPUs, summing to 9.0 min.", "PBE+D3 relaxation (30 atoms, 108 k-points, spin-polarised, 6 steps): 27 s on 16 vCPUs (AMD EPYC).", "PBE+D3 single point with band energies (30 atoms, 240 k-points, bands at 166 k-points, spin-polarised): 2.8 min on 16 vCPUs (Intel Xeon).", "s-dftd3, D3 dispersion energies at several volumes (30 atoms): 1 s on 4 vCPUs (Intel Xeon).", "Together these used 3.3 vCPU-hours."]}}